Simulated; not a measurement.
{"formula": "C6H4N6O8Pb3", "space_group": "C2/c", "property": "orbital make-up of the electronic states", "method": {"name": "r²SCAN+rVV10, with Löwdin's projections of the states", "program": "our DFT code", "known_error": "In our tests on 61 crystals, our DFT code and VASP agreed within 0.05 eV on a centre and 1 point on a share nine times in ten, but another choice of orbitals often changes a share by 10 to 60% of itself, and typically moves a centre by 0.1 eV, or by 0.3 for an early metal's d and 0.7 for a metal's p."}, "notes": ["Our DFT code projects the states on free atoms' orbitals, made orthogonal by Löwdin's method, and our own script averages over energy, so counts and shares are approximate.", "A shell's centre is the mean energy of the middle 80% of its filled states, over all its element's atoms, and its marks are the means around their 10% and 90% points. Its count includes its share of the bonds, so a formally empty shell has one too.", "Energies are from the valence-band top, and states are counted down to −12 eV, or −17 for Pb 6s. A shell may have gaps between its marks, so its centre is a mean and needn't be a level. Weight in a distant band can pull a mark far out, and the centre too.", "The shares of the highest filled and the lowest empty state are means over any states that are degenerate with them. Those within 0.3 eV can differ, since a flatter band nearby can outweigh that state.", "The rest of the states lies in shells that aren't named, such as most elements' outer s, or in no orbital, as between the atoms.", "These states are calculated without spin–orbit coupling, which would split Pb 6p.", "The remaining notes are on the crystal's structure and ground state.", "The gap in r²SCAN+rVV10 is typically 20 to 30% too narrow, by our tests.", "With spin–orbit coupling a gap in r²SCAN+rVV10 is usually too narrow, so it needn't be nearer the real one than the gap without."], "caution": "Some of these results are doubtful; see the notes after them.", "values": {"filled_shells": {"Pb 6s": {"electrons_per_atom": 1.9, "centre_eV": -5.35, "lower_mark_eV": -7.8, "upper_mark_eV": -0.5}, "Pb 6p": {"electrons_per_atom": 1.0, "centre_eV": -3.18, "lower_mark_eV": -6.7, "upper_mark_eV": -1.1}, "C 2p": {"electrons_per_atom": 1.8, "centre_eV": -6.91, "lower_mark_eV": -10.7, "upper_mark_eV": -3.9}, "O 2p": {"electrons_per_atom": 4.8, "centre_eV": -3.3, "lower_mark_eV": -6.9, "upper_mark_eV": -0.9}, "N 2p": {"electrons_per_atom": 3.9, "centre_eV": -4.84, "lower_mark_eV": -10.8, "upper_mark_eV": -0.9}, "H 1s": {"electrons_per_atom": 0.4, "centre_eV": -7.31, "lower_mark_eV": -9.9, "upper_mark_eV": -4.2}}, "shares_within_0.3_eV_of_the_valence_band_top_percent": {"O 2p": 37, "N 2p": 33, "Pb 6s": 21, "Pb 6p": 2, "C 2p": 1, "the rest": 5}, "shares_within_0.3_eV_of_the_conduction_band_bottom_percent": {"Pb 6p": 37, "C 2p": 30, "N 2p": 13, "O 2p": 10, "Pb 6s": 1, "the rest": 8}, "shares_of_the_highest_filled_state_percent": {"O 2p": 36, "N 2p": 36, "Pb 6s": 21, "Pb 6p": 1, "C 2p": 1, "the rest": 5}, "shares_of_the_lowest_empty_state_percent": {"Pb 6p": 44, "C 2p": 27, "N 2p": 14, "O 2p": 5, "Pb 6s": 1, "the rest": 8}}, "structure": {"cell": {"a": 16.641, "b": 6.478, "c": 12.402, "beta": 117.24}, "sites": [["Pb", "4e", 0, 0.2092, 0.25], ["Pb", "8f", 0.0625, 0.293, 0.6114], ["C", "8f", 0.1706, 0.0042, 0.9648], ["C", "8f", 0.167, 0.4961, 0.9409], ["C", "8f", 0.2467, 0.1022, 0.3577], ["O", "8f", 0.0413, 0.3465, 0.0955], ["O", "8f", 0.1003, 0.0255, 0.9772], ["O", "8f", 0.0936, 0.4634, 0.8472], ["O", "8f", 0.2468, 0.1816, 0.2651], ["N", "8f", 0.1679, 0.0585, 0.36], ["N", "8f", 0.1709, 0.4299, 0.544], ["N", "8f", 0.2531, 0.0419, 0.0625], ["H", "8f", 0.0972, 0.2781, 0.1096], ["H", "8f", 0.2539, 0.0854, 0.143]], "relaxed_in": "r²SCAN+rVV10", "starting_structure": "a measured one from the Crystallography Open Database"}, "ground_state": {"method": "r²SCAN+rVV10", "program": "our DFT code", "energy_above_hull_meV_per_atom": 9, "magnetic_order": "none"}, "notes_on_the_results": {"notes": ["What a shell has below the lowest energy that is counted, as in the 2s bands of N, O and F, is left out, so its count can be short. That limit may run through a band here, so the marks and centres of C 2p and N 2p may depend on it.", "The remaining notes are on the crystal's structure and ground state.", "The ground state's band edges weren't searched for again with spin–orbit coupling, so its gap with that may be too wide."]}, "run_times": {"this_property": ["Our DFT code, r²SCAN+rVV10 single point with density of states (54 atoms, 5×5×5 k-mesh, 10×10×10 k-mesh for the density of states): 16 min on 16 vCPUs (AMD EPYC)."]}}